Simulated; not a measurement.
{"formula": "Hf3MnAl3Si2", "space_group": "P-62m", "property": "magnetic moments under pressure", "method": {"name": "r²SCAN, from cells of slightly less and more volume with the shape and atoms relaxed, at 0 K", "program": "dft", "known_error": "In our tests of r²SCAN on three strongly magnetic metals, the net moment's fall with pressure was within 12% of the measured one in two of them, but three times too small in YFe₂, and in 29 crystals whose d ln m/d ln V was 1 or more, another meta-GGA found no magnetic order in half, and typically differed by a factor of two in the rest."}, "notes": ["The values leave out spin–orbit coupling.", "The remaining notes are on the crystal's structure and ground state.", "r²SCAN can give a metal moments that are too large, or that the real one lacks, and can choose the wrong order."], "values": {"log_moment_slope_with_log_volume": 4.39, "hydrostatic_bulk_modulus_GPa": 135}, "structure": {"cell": {"a": 6.539, "c": 3.947}, "sites": [["Hf", "3f", 0.4144, 0, 0], ["Mn", "1a", 0, 0, 0], ["Al", "3g", 0.7638, 0, 0.5], ["Si", "2d", "1/3", "2/3", 0.5]], "relaxed_in": "r²SCAN", "starting_structure": "a calculated one from the Alexandria database"}, "ground_state": {"method": "r²SCAN", "program": "dft", "energy_above_hull_meV_per_atom": 94, "magnetic_order": "antiferromagnetic"}, "notes_on_the_results": {"notes": ["With 2% less and more volume (steps of 0.02 in ln V), and the shape and atoms relaxed, in the same magnetic order, the pressure changes by +2.83 and −2.57 GPa, which is a bulk modulus of 135 GPa. Each 1% of volume changes a by 0.36% and c by 0.28%.", "The integral of the spin density's size, which is 0.32 μB per atom, changes by −8.48% when squeezed and by +9.08% when stretched, so d ln m/d ln V is 4.39.", "The remaining notes are on the crystal's structure and ground state.", "Spin–orbit coupling takes the ground state's density of states at the Fermi level from 0.39 to 0.48 per eV per atom."]}, "run_times": {"this_property": ["r²SCAN relaxation in a fixed cell, 6 runs (18 atoms, 384 k-points, spin-polarised): from 45 s (2 steps) to 1.8 min (4 steps) on 16 vCPUs (AMD EPYC), summing to 8.5 min."]}}